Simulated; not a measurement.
{"formula": "Sr2NiF8", "space_group": "C2/m", "property": "electric field gradients and quadrupole couplings", "method": {"name": "r²SCAN+U (U = 2.4 eV on Ni)", "program": "our DFT code", "known_error": "In our tests on 74 crystals, none a known magnet or with a U, 83 quadrupole couplings lay typically 10% from the measured ones, but small ones can be far off, and in four salts with nearly degenerate d orbitals Fe's Mössbauer splittings were mostly 1.6 to 3 times too large."}, "notes": ["The gradients are for atoms at rest. Vzz is the tensor's principal value of largest size. A coupling is the size of eQVzz/h, for the isotope's tabulated quadrupole moment Q (Stone, IAEA, INDC(NDS)-0833, 2021). A site's number counts its element's sites in the structure's order.", "The gradient at Ni is less sure than the known error says. In our repeats of gradients over 0.3 × 10²¹ V/m² that passed our other checks, our DFT code's and VASP's sizes differed by over a quarter at 17 of 48 sites of Ni and 12 of 44 of Ir, against 4% of all others.", "The remaining notes are on the crystal's structure and ground state.", "In a compound of low-spin Fe, Co or Ni without moments, the gap in r²SCAN+U can be too wide as well as too narrow."], "values": {"sites": {"Sr": {"Vzz_1e21_V_per_m2": 9.95, "asymmetry": 0.21, "isotope": "87Sr", "quadrupole_coupling_size_MHz": 73.4, "highest_NQR_line_MHz": 12.2}, "Ni": {"Vzz_1e21_V_per_m2": -5.61, "asymmetry": 0.07, "Vzz_axis": "towards a neighbouring F", "isotope": "61Ni", "quadrupole_coupling_size_MHz": 22.0, "highest_NQR_line_MHz": 11.0}, "F1": {"Vzz_1e21_V_per_m2": 24.5, "asymmetry": 0.07}, "F2": {"Vzz_1e21_V_per_m2": 1.26, "asymmetry": 0.02}, "F3": {"Vzz_1e21_V_per_m2": 22.0, "asymmetry": 0.15}}}, "structure": {"cell": {"a": 9.806, "b": 7.458, "c": 4.65, "beta": 109.89}, "sites": [["Sr", "4i", 0.3352, 0, 0.6445], ["Ni", "2a", 0, 0, 0], ["F", "4i", 0.11, 0, 0.7706], ["F", "4i", 0.4072, 0, 0.1943], ["F", "8j", 0.1161, 0.1668, 0.2375]], "relaxed_in": "r²SCAN+U (U = 2.4 eV on Ni)", "starting_structure": "a calculated one from the Alexandria database"}, "ground_state": {"method": "r²SCAN+U", "program": "our DFT code", "energy_above_hull_meV_per_atom": 52, "magnetic_order": "none"}, "notes_on_the_results": {"notes": ["By Löwdin's projections, Ni's d orbitals hold 7.82 electrons, and dxy + dx²−y² − (dxz + dyz)/2 − dz² is −0.07, with z along the axis of Vzz. These counts move charge from anions to cations, so they compare only between sites with like neighbours, and to about 0.03 electron. A positive imbalance makes Vzz more positive, but uneven p orbitals, which aren't counted, often outweigh it."]}, "run_times": {"this_property": ["Our DFT code, r²SCAN+U single point with electric field gradients (11 atoms, 256 k-points): 41 s on 4 vCPUs (Intel Xeon).", "Our DFT code, r²SCAN+U single point (11 atoms, 256 k-points): 39 s on 4 vCPUs (Intel Xeon).", "Together these used 5.3 vCPU-minutes."]}}